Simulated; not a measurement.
{"formula": "BaPbZn2F8", "space_group": "I-4", "property": "relaxed structure and formation energy", "method": {"name": "r²SCAN", "program": "dft", "known_error": "On oxides and halides in our tests, it missed measured formation enthalpies by 0.07 eV per atom and volumes by 1% on average. Its competing phases and elements may have used any of our builds. Put on one zero, their energies agreed within 0.13 meV per atom in nine of ten, but about one magnetic run in fifty ended in another state."}, "notes": ["A learned potential took the relaxation's first steps, and DFT finished it. No distortion of lower symmetry was looked for, except any that an order of spins or orbitals brings, so the crystal may be unstable against one.", "The values with spin–orbit coupling rest on a further run, with no atom moved. All the others leave it out. In our tests on four compounds of Pb, formation energies lay 0.12 eV per atom below measured enthalpies on average without the coupling, and 0.03 below with it.", "The hull is built from a list of measured and predicted phases of these elements, in the same method. Most of those were relaxed by a learned potential and then loosely by DFT, which in a few left the potential's cell as it was.", "Without spin–orbit coupling, which lowers free atoms of Tl, Pb, Bi and Po, the cohesive energy is too high.", "A label such as Zn1 counts that element's sites, in the structure's order.", "The formation energy is relative to bcc Ba, fcc Pb, hcp Zn and F₂ molecules.", "Our list of phases has no other structure of this formula, so none was compared.", "Without spin–orbit coupling, the gap in r²SCAN of a halide of Tl or Pb is typically about 10% too narrow.", "With spin–orbit coupling a gap in r²SCAN is usually too narrow, so it needn't be nearer the real one than the gap without."], "values": {"formation_energy_eV_per_atom": -2.954, "energy_above_hull_meV_per_atom": 46, "cohesive_energy_eV_per_atom": 4.19, "band_gap_eV": 5.43, "gap_is_direct": true, "least_direct_gap_eV": 5.43, "density_g_per_cm3": 5.51, "volume_Å3_per_atom": 15.75, "magnetic_order": "none", "formation_energy_with_spin_orbit_eV_per_atom": -2.921, "band_gap_with_spin_orbit_eV": 5.1, "least_direct_gap_with_spin_orbit_eV": 5.1, "dimensions_of_bonding": 3, "is_polar": false, "nearest_neighbours_Å": {"Zn–F": 1.92, "Pb–F": 2.54, "Ba–F": 2.63}, "neighbours": {"Ba": "8 F (4 at 2.63 and 4 at 2.66 Å) [BaF₈ triangular dodecahedron]", "Pb": "8 F (4 at 2.54 and 4 at 2.57 Å) [PbF₈ triangular dodecahedron]", "Zn1": "4 F at 1.92 Å [ZnF₄ tetrahedron, angles 107 to 115°]", "Zn2": "4 F at 1.92 Å [ZnF₄ tetrahedron, angles 105 to 119°]", "F1": "1 Zn at 1.92 Å, 1 Pb at 2.57 Å and 1 Ba at 2.63 Å", "F2": "1 Zn at 1.92 Å, 1 Pb at 2.54 Å and 1 Ba at 2.66 Å"}, "shortest_distances_of_other_pairs_Å": {"Ba–Zn": 3.95, "Pb–Zn": 3.95}, "lowest_mixture_of_other_formulas": [{"formula": "Ba2Zn3F10", "space_group": "C2/m", "share_of_atoms": 0.625, "formation_energy_eV_per_atom": -3.253, "structure_is_from": "the Materials Project"}, {"formula": "Pb2ZnF6", "space_group": "P4_2/ncm", "share_of_atoms": 0.375, "formation_energy_eV_per_atom": -2.576, "structure_is_from": "the Materials Project"}], "energy_above_that_mixture_meV_per_atom": 46}, "structure": {"cell": {"a": 5.583, "c": 12.128}, "sites": [["Ba", "2a", 0, 0, 0], ["Pb", "2c", 0, 0.5, 0.25], ["Zn", "2b", 0, 0, 0.5], ["Zn", "2d", 0, 0.5, 0.75], ["F", "8g", 0.1461, 0.2496, 0.4147], ["F", "8g", 0.1639, 0.7463, 0.83]], "relaxed_in": "r²SCAN", "before_relaxation": {"source": "a calculated one from the Alexandria database", "space_group": "I-4", "cell": {"a": 5.673, "c": 12.358}, "sites": [["Ba", "2a", 0, 0, 0], ["Pb", "2c", 0, 0.5, 0.25], ["Zn", "2b", 0, 0, 0.5], ["Zn", "2d", 0, 0.5, 0.75], ["F", "8g", 0.1433, 0.2542, 0.4166], ["F", "8g", 0.1613, 0.7511, 0.8283]]}}, "notes_on_the_results": {"notes": ["Through its 8 F, Ba shares edges with 4 Pb, and corners with 8 Zn. Through its 8 F, Pb shares edges with 4 Ba, and corners with 8 Zn. Through its 4 F, each Zn shares corners with 4 Ba and 4 Pb.", "No moments survive from a start with parallel spins.", "The band gap is direct, at the zone-boundary point k = (0, 0, 1). Here k is in the reciprocal axes of the conventional cell."]}, "run_times": {"relaxation_and_ground_state": ["The learned potential PET-MAD, first guess at the structure, which DFT may not use (12 atoms): 12 s on 4 vCPUs (Intel Xeon).", "r²SCAN single point, 2 runs (12 atoms): 4 s (32 k-points) and 10 s (4×4×4 k-mesh, spin-polarised) on 4 vCPUs (AMD EPYC).", "r²SCAN relaxation (12 atoms, 4×4×4 k-mesh, 6 steps): 14 s on 4 vCPUs (AMD EPYC).", "r²SCAN relaxation (12 atoms, 200 k-points, 2 steps): 4 s on 16 vCPUs (AMD EPYC).", "r²SCAN single point with band energies, 2 runs (12 atoms, 4×4×4 k-mesh): 9 s (bands at 4 k-points) and 15 s (bands at 49 k-points) on 4 vCPUs (AMD EPYC).", "r²SCAN+SOC single point with band energies (12 atoms, 32 k-points, bands at 8 k-points): 18 s on 4 vCPUs (AMD EPYC).", "r²SCAN+SOC single point with band energies (12 atoms, 32 k-points, with a search for the band edges over many further k-points): 15 s on 16 vCPUs (AMD EPYC).", "Together these used 11 vCPU-minutes."]}}